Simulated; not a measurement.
{"formula": "Ba4Sb2F", "space_group": "I4/mmm", "property": "Bader charges", "method": {"name": "r²SCAN+rVV10, with Bader's analysis of the density", "program": "our DFT code", "known_error": "In our tests on over 100 crystals, our DFT code's and VASP's mean charges of an element differed by 0.01 e in the median, and by about 0.3 e at most, in perchlorates, where our DFT code's match a calculation with all the electrons."}, "notes": ["Sites are numbered by element in the order of the structure's list, and are given only where an element's atoms differ by 0.05 e or more.", "A Bader charge is not an oxidation state: in a salt it's usually smaller, and in an alloy it also counts how the atoms share the space.", "Our own script averages the atoms' charges, and gives any maximum of the density on a bond between two like atoms of a non-metal or metalloid to those atoms.", "Electrons between the atoms, as in an electride, count as an atom's unless the density has a maximum there.", "The values leave out spin–orbit coupling."], "structure": {"cell": {"a": 5.226, "c": 18.675}, "sites": [["Ba", "4c", 0, 0.5, 0], ["Ba", "4e", 0, 0, 0.1817], ["Sb", "4e", 0, 0, 0.3665], ["F", "2a", 0, 0, 0]], "relaxed_in": "r²SCAN+rVV10", "starting_structure": "a calculated one from the Alexandria database"}, "values": {"mean_charges_e": {"Ba": 1.21, "Sb": -1.97, "F": -0.89}, "charges_of_unlike_sites_e": {"Ba1": 1.18, "Ba2": 1.24}, "mean_basin_volumes_Å3": {"Ba": 31.0, "Sb": 58.3, "F": 14.6}}, "ground_state": {"method": "r²SCAN+rVV10", "program": "our DFT code", "energy_above_hull_meV_per_atom": 75, "magnetic_order": "none"}, "run_times": {"this_property": ["Our DFT code, r²SCAN+rVV10 single point with Bader charges (7 atoms, 392 k-points): 15 s on 4 vCPUs (AMD EPYC)."]}}